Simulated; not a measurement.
{"formula": "LiAlAs2O7", "space_group": "C2", "property": "large polarons", "method": {"name": "r²SCAN, by Fröhlich's model and Feynman's solution of it, from the band masses, the Born charges and the vibrations at Γ", "program": "dft", "known_error": "In our tests on six simple semiconductors and halides, the electrons' coupling lay within 20% of the value that follows from measurements in five (listed by Devreese, arXiv:cond-mat/0004497) and was half of it in CuCl (whose measured phonon we took from memory), and holes, edges of d or f bands and compounds of Pb, Bi or Po weren't tested."}, "notes": ["Spin–orbit coupling is left out. Where an edge is made of the levels of As, other than s levels, it can change that carrier's mass severalfold, and the other values change with the mass.", "Masses are in electron masses, at the polar phonons' energy from each band edge, and α is the Fröhlich coupling. The model leaves out short-range forces, which can trap a carrier whatever its α.", "Here k is in the reciprocal vectors of the cell that is given.", "The remaining notes are on the crystal's structure and ground state.", "The gap in r²SCAN is typically 20 to 30% too narrow, by our tests."], "caution": "Some of these results are doubtful; see the notes after them.", "structure": {"cell": {"a": 6.595, "b": 8.008, "c": 4.642, "beta": 104.28}, "sites": [["Li", "2a", 0, 0, 0], ["Al", "2a", 0, 0.3749, 0], ["As", "4c", 0.2142, 0.7175, 0.406], ["O", "2b", 0, 0.8115, 0.5], ["O", "4c", 0.1056, 0.1972, 0.2706], ["O", "4c", 0.1487, 0.5302, 0.2641], ["O", "4c", 0.2459, 0.3583, 0.8418]], "relaxed_in": "r²SCAN", "starting_structure": "a calculated one from the Materials Project"}, "values": {"electron_frohlich_coupling": 2.26, "electron_polaron_binding_meV": 160, "electron_polaron_mass_m_e": 0.74, "hole_frohlich_coupling": 6.46, "hole_polaron_binding_meV": null, "hole_polaron_mass_m_e": null, "mean_longitudinal_polar_phonon_meV": 68}, "ground_state": {"method": "r²SCAN", "program": "dft", "energy_above_hull_meV_per_atom": 0, "magnetic_order": "none"}, "notes_on_the_results": {"notes": ["ε∞ is 3.08 and ε₀ is 10.3, and 1/ε∞ − 1/ε₀, as a mean over directions, is 0.222. The longitudinal polar modes that screen most lie between 34 and 126 meV. One mean stands for them only roughly.", "Electrons, at Γ: the conductivity mass is 0.48, and α uses ⟨√m⟩² = 0.48. Summed over the polar modes, α is 2.26, and with a mean phonon of 69 meV the length √(ħ/2mω) is 10.8 Å. The polaron is bound by 160 meV, and its mass is 0.74.", "Holes, at a point near k = (0.09, 0, 0.39): the conductivity mass is 3.0, and α uses ⟨√m⟩² = 3.7. Summed over the polar modes, α is 6.46, and with a mean phonon of 68 meV the length √(ħ/2mω) is 3.9 Å. The polaron is bound by 497 meV, and its mass is 69. With the band's anisotropy, the coupling is taken to add to the polaron's mass as α = 7.57 would in a round band. By direction and band, the masses run from about 1.6 to 8.2 or more, so one mass stands for them only roughly. The polaron's binding and mass count as no value, since so strongly coupled a carrier may well trap itself and hop, which a large polaron's model doesn't describe. Another valley at a point near k = (0, 0.69, 0), 0.12 eV further from the gap, is left out."]}, "run_times": {"this_property": ["r²SCAN DFPT Γ-point phonons, permittivity and Born charges with their ground state (11 atoms, 80 k-points, further k-points of its own for the field's response): 16 s on 16 vCPUs (AMD EPYC).", "r²SCAN single point with band energies, 5 runs (11 atoms, 80 k-points): from 8 s (bands at 1 k-point) to 21 s (bands at 105 k-points) on 4 vCPUs (AMD EPYC), summing to 59 s.", "r²SCAN single point with band energies (11 atoms, 80 k-points, bands at 197 k-points): 10 s on 16 vCPUs (AMD EPYC).", "Together these used 11 vCPU-minutes."]}}